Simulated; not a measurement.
{"material": "amorphous Ge₂₆Se₅₆Te₁₈", "nominal_atomic_percent": {"Ge": 26.0, "Se": 56.0, "Te": 18.0}, "how_its_cells_were_made": "A learned potential (a NEP) cooled 6 melts of about 100 atoms (starting temperature 1200 K) at 0.7 K/ps, under 0.3 GPa, and another, PET-MAD, annealed them. VASP, in r²SCAN+rVV10 without spin, then relaxed each glass's atoms and volume at 0 K. The melts were cooled under a load, which was chosen to bring six trial glasses near their measured densities. So fast a quench leaves more disorder than a real glass has, and the composition may really crystallise or unmix.", "cell": "Number 3 of 6. One cell's values scatter about the glass's.", "atoms_in_the_cell": {"Ge": 26, "Se": 56, "Te": 18}, "structure": {"method": "A learned potential's quench, last relaxed in r²SCAN+rVV10 by our DFT code.", "cubic_cell_side_angstrom": 14.838, "positions_angstrom": {"Ge": [[1.41, 4.51, 2.54], [4.44, 14.5, 7.35], [8.8, 7.57, 8.01], [9.26, 8.05, 11.7], [0.2, 1.61, 2.49], [2.38, 3.34, 10.83], [8.54, 6.89, 14.48], [8.95, 0.27, 10.04], [0.39, 7.8, 9.28], [11.04, 3.3, 3.72], [14.54, 10.17, 7.5], [5.12, 7.39, 7.19], [9.06, 11.54, 10.84], [2.49, 6.62, 9.67], [14.71, 0.84, 9.73], [10.34, 13.02, 2.08], [0.24, 5.84, 12.26], [10.11, 1.49, 1.36], [4.39, 9.66, 1.51], [11.11, 9.15, 6.79], [1.66, 13.14, 7.33], [7.02, 1.42, 7.06], [3.61, 8.09, 4.62], [10.29, 10.51, 3.71], [6.7, 13.37, 12.4], [6.93, 11.7, 2.77]], "Se": [[12.86, 3.59, 5.22], [10.02, 13.1, 9.31], [4.69, 7.47, 9.54], [6.23, 10.86, 0.66], [8.07, 1.6, 0.1], [6.66, 0.05, 10.6], [13.41, 0.34, 3.55], [2.24, 1.03, 10.22], [3.61, 6.06, 5.89], [14.75, 3.44, 1.02], [14.27, 6.63, 14.38], [6.94, 5.12, 14.69], [4.97, 1.79, 8.23], [10.68, 9.79, 10.98], [7.98, 10.25, 4.29], [0.37, 6.11, 3.97], [8.05, 6.82, 10.08], [14.47, 13.66, 8.41], [7.08, 2.97, 5.28], [4.53, 9.52, 6.32], [7.22, 6.44, 6.62], [8.91, 7.58, 1.86], [9.05, 1.81, 8.22], [0.54, 10.14, 9.73], [11.1, 7.0, 7.77], [8.05, 13.7, 2.2], [5.3, 7.98, 2.9], [7.61, 8.72, 13.27], [3.3, 8.84, 14.38], [10.52, 10.75, 1.35], [0.5, 3.49, 12.31], [8.84, 12.54, 12.98], [6.94, 10.85, 9.95], [10.45, 6.51, 13.08], [11.38, 14.47, 0.54], [1.04, 11.32, 5.94], [6.6, 13.96, 6.47], [2.44, 6.67, 12.04], [13.5, 2.5, 8.75], [5.75, 14.47, 14.29], [3.56, 12.78, 8.73], [8.92, 9.87, 7.43], [13.61, 0.12, 11.75], [11.26, 3.54, 1.33], [13.62, 6.56, 10.52], [0.73, 14.42, 1.31], [2.12, 4.48, 8.76], [12.32, 11.01, 7.59], [9.76, 1.29, 3.71], [9.88, 5.16, 4.62], [3.84, 13.08, 14.41], [1.58, 2.7, 4.09], [2.57, 14.76, 5.88], [11.44, 8.62, 4.51], [10.35, 1.2, 11.73], [14.52, 7.85, 7.01]], "Te": [[1.91, 14.76, 13.89], [1.3, 10.42, 14.58], [0.24, 13.02, 12.41], [13.51, 1.26, 6.11], [14.0, 8.98, 13.5], [7.97, 5.5, 3.0], [3.7, 5.1, 1.47], [4.76, 0.9, 2.5], [5.79, 5.8, 12.43], [4.65, 2.64, 4.56], [4.14, 2.68, 0.32], [2.78, 11.31, 2.71], [11.25, 12.76, 4.51], [4.99, 3.39, 11.48], [4.85, 12.56, 4.11], [5.27, 11.3, 11.84], [8.94, 2.92, 12.95], [1.32, 8.42, 3.42]]}}, "density": {"method": "The volume that VASP's r²SCAN+rVV10 gave after the learned potential's quench.", "known_error": "It was about 4% under the measured density in 32 chalcogenide glasses and films.", "g_per_cm3": 4.38}, "thermal_conductivity": {"method": "Calculated by the harmonic theory of Allen and Feldman, in r²SCAN+rVV10 without spin, by our plane-wave PAW DFT code. That relaxed the cell's atoms again at its volume, to 0.003 eV/Å, and found its force constants by perturbation theory, at 300 eV and Γ. They were interpolated to 4×4×4 wavevectors, with the long-ranged forces of the Born charges. A mode's diffusivity sums its couplings to the others by the heat flux, and we gave that sum's delta function a Gaussian's standard deviation of 0.37 meV, which is four spacings of the lower half of the modes. The modes have Bose–Einstein statistics, and the structure is frozen at every temperature. Anharmonicity, the long free paths of sound waves, any electrons' heat and a film's interfaces are left out.", "known_error": "It usually reads low, and it failed its check on changes. For about 35 chalcogenide glasses and films at room temperature, it gave a median of about 0.75 of the measured value, and 0.6 to 1.15 for eight in ten. Most bulk selenides read about 0.7, as did Ge₂Sb₂Te₅, the best-measured film, while one laboratory's films and two Te-rich glasses mostly read high. It followed the changes among bulk Ge–Ga–Se glasses, but among like tellurides it did worse than assuming none. Other temperatures are unchecked, and many such glasses soften or crystallise below 600 K.", "at_300_k_w_per_m_k": 0.12, "along_x_y_and_z_at_300_k_w_per_m_k": [0.106, 0.118, 0.136], "by_temperature_w_per_m_k": {"100 K": 0.109, "150 K": 0.115, "200 K": 0.118, "250 K": 0.119, "300 K": 0.12, "400 K": 0.121, "500 K": 0.121, "600 K": 0.121}}, "dielectric_response": {"method": "Perturbation theory in r²SCAN+rVV10 by our DFT code, on one shifted k-point, with the ions' part from the harmonic modes at Γ. One soft mode can dominate that part in a cell.", "known_error": "These weren't checked against measurements, and defect levels in a quenched cell's gap can inflate them. In 99 chalcogenide cells the electronic constant was a median 6% above that of a method in VASP, and the static one 9%.", "electronic_dielectric_constant": 7.23, "static_dielectric_constant": 9.86, "mean_born_charges_e": {"Ge": 2.28, "Se": -1.18, "Te": 0.38}}, "run_times": ["r²SCAN+rVV10 relaxation, perturbation theory with a field and Allen–Feldman sums in our DFT code (100 atoms): 2,657 s on 16 vCPUs (AMD EPYC)."]}